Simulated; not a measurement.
{"formula": "LaIr2SnP", "space_group": "P4/nmm", "property": "plasma frequency and Fermi velocity", "method": {"name": "r²SCAN", "program": "The DFT code and BoltzTraP2 26.3.1", "known_error": "In our tests on 28 metals, its plasma frequencies missed the measured ones by 13% in the median and were mostly too high, most of all in the magnets Fe and FeSn, at 1.7 and 2.6 times the measured."}, "notes": ["BoltzTraP2 interpolated the bands from 115 irreducible k-points. The sums over the Fermi surface are at 300 K, without spin–orbit coupling. The plasma frequency is Drude's, unscreened. All electrons are taken to have one mean free path λ, which isn't calculated. Correlations that make electrons heavier are left out."], "structure": {"origin_choice": 2, "cell": {"a": 4.403, "c": 10.144}, "sites": [["La", "2c", 0.25, 0.25, 0.275], ["Ir", "2a", 0.75, 0.25, 0], ["Ir", "2c", 0.25, 0.25, 0.593], ["Sn", "2c", 0.25, 0.25, 0.8584], ["P", "2b", 0.75, 0.25, 0.5]], "relaxed_in": "r²SCAN", "starting_structure": "a calculated one from the Open Quantum Materials Database"}, "values": {"plasma_frequency_eV": 3.56, "rms_fermi_velocity_1e5_m_per_s": 5.35, "resistivity_times_mean_free_path_1e-16_ohm_m2": 21.9, "lowest_plasma_frequency_eV": 2.41, "highest_plasma_frequency_eV": 4.01, "resistivity_times_mean_free_path_along_best_axis_1e-16_ohm_m2": 17.5, "resistivity_times_mean_free_path_along_worst_axis_1e-16_ohm_m2": 45.2}, "ground_state": {"method": "r²SCAN", "program": "dft", "energy_above_hull_meV_per_atom": 8, "magnetic_order": "none"}, "notes_on_the_results": {"notes": ["The plasma frequency is 4.01 eV in the ab plane and 2.41 along c, with a root mean square of 3.56. On their own k-mesh, these sums have 0.33 states per eV and atom at the Fermi level.", "The resistivity times λ is 17.5 × 10⁻¹⁶ Ω m² in the ab plane and 45.2 along c, with a harmonic mean of 21.9."]}, "run_times": {"this_property": ["r²SCAN single point with band energies (10 atoms, 256 k-points, bands at 50 k-points): 19 s on 4 vCPUs (AMD EPYC).", "r²SCAN single point with band energies, 2 runs (10 atoms, 256 k-points): 11 s (bands at 115 k-points) and 14 s (bands at 320 k-points) on 16 vCPUs (AMD EPYC).", "BoltzTraP2, band interpolation and Boltzmann transport, 2 runs (10 atoms, 6 bands): 4 s (50 irreducible k-points) and 5 s (115 irreducible k-points) on 4 vCPUs (AMD EPYC).", "Together these used 8.5 vCPU-minutes."]}}